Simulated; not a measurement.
{"formula": "Fe7Sn8", "space_group": "P2/m", "property": "magnetic ground state among collinear orders", "method": {"name": "r²SCAN", "program": "dft", "known_error": "On metals of V to Ni other than oxides and halides in our tests, it told rightly whether a magnet has a net moment or is an antiferromagnet in 82 of 96, made strong magnets' net moments 14% too large on average, and gave moments to 13 of 22 that have no magnetic order. Its competing phases and elements may have used one too. Put on one zero, their energies agreed within 0.13 meV per atom in nine of ten, but about one magnetic run in fifty ended in another state."}, "notes": ["The moments are spins alone, and a site's is that within a sphere whose radius is about 0.4 of its atom's shortest bond.", "A label such as Fe1 counts that element's sites, in the structure's order.", "The values with spin–orbit coupling rest on a further run, with no atom moved and the spins started along c. All the others leave it out.", "Moments that are too large can reverse the polarisation's sign, as they do in iron.", "r²SCAN puts the magnetic metals Cr, Fe and Co too low in energy beside many of their compounds, so one that has been made can seem unstable, most of all where that element is among its competing phases. r²SCAN puts grey tin, the reference for Sn, about 0.1 eV per atom too far below white tin, the metal (against the real difference in Mehl et al., arXiv:2010.07168). So a metal's formation energy can be about 0.1 eV too high for each Sn atom, as our fit to measured intermetallics also finds, with a wide scatter. That changes its energy above the hull only where elemental Sn is a competing phase.", "In our tests r²SCAN made most magnetic metals' net moments too large, a few by over half. A weak moment can be several times too large, and even a large one may not be real."], "caution": "Some of these results are doubtful; see the notes after them.", "structure": {"cell": {"a": 5.315, "b": 4.329, "c": 12.117, "beta": 97.47}, "sites": [["Fe", "1a", 0, 0, 0], ["Fe", "1d", 0.5, 0, 0], ["Fe", "1f", 0, 0.5, 0.5], ["Fe", "2m", 0.3074, 0, 0.2063], ["Fe", "2n", 0.1317, 0.5, 0.2935], ["Sn", "2m", 0.187, 0, 0.8085], ["Sn", "2m", 0.2417, 0, 0.4345], ["Sn", "2n", 0.2699, 0.5, 0.0724], ["Sn", "2n", 0.3722, 0.5, 0.6668]], "relaxed_in": "r²SCAN", "starting_structure": "a guess, made by putting other elements into another crystal's structure, and relaxing or resizing it with learned potentials"}, "values": {"magnetic_order": "ferromagnetic", "kind_of_order_is_decided_in_this_method": true, "net_moment_μB_per_formula_unit": 16.91, "magnetisation_T": 0.71, "site_moments_μB": {"Fe1": 2.64, "Fe2": 2.53, "Fe3": 2.55, "Fe4": 2.69, "Fe5": 2.67, "Sn1": -0.07, "Sn2": -0.08, "Sn3": -0.08, "Sn4": -0.03}, "spin_polarisation_at_fermi_level_percent": -27, "with_spin_orbit": {"sizes_of_spin_moments_μB": {"Fe": {"from": 2.53, "to": 2.69}}, "net_spin_moment_μB_per_formula_unit": 16.93}, "without_it_on_the_same_k_points": {"sizes_of_spin_moments_μB": {"Fe": {"from": 2.53, "to": 2.7}}, "net_spin_moment_μB_per_formula_unit": 16.93}, "list_of_orders": [{"order": "parallel spins", "energy_meV_per_magnetic_atom": 0}, {"order": "spins opposed in none of the Fe4–Fe5 pairs at 2.63 Å, half of the Fe1–Fe2 pairs at 2.66 Å, none of the Fe3–Fe5 pairs at 2.68 Å, half of the Fe1–Fe4 pairs at 2.80 Å and all of the Fe5–Fe5 pairs at 7.07 Å", "energy_meV_per_magnetic_atom": 44}, {"order": "spins opposed in none of the Fe4–Fe5 pairs at 2.63 Å, none of the Fe1–Fe2 pairs at 2.66 Å, none of the Fe3–Fe5 pairs at 2.68 Å, all of the Fe1–Fe4 pairs at 2.80 Å and none of the Fe5–Fe5 pairs at 7.07 Å", "energy_meV_per_magnetic_atom": 52}, {"order": "spins opposed in all of the Fe4–Fe5 pairs at 2.63 Å, none of the Fe1–Fe2 pairs at 2.66 Å, none of the Fe3–Fe5 pairs at 2.68 Å, none of the Fe1–Fe4 pairs at 2.80 Å and none of the Fe5–Fe5 pairs at 7.07 Å", "energy_meV_per_magnetic_atom": 164}]}, "ground_state": {"method": "r²SCAN", "program": "dft", "energy_above_hull_meV_per_atom": 129}, "notes_on_the_results": {"notes": ["By their coarse meshes of k-points, the list's energies can be several meV off.", "The polarisation is averaged over about 0.1 eV, and is negative since it favours the minority spin.", "This is the lowest state found from 34 collinear starts. The list's distances and energies, per Fe, are from rougher runs with fewer k-points, on the structure relaxed from parallel spins. With the two compared states relaxed and with the full k-points, the best other state lies 22 meV per Fe higher. The list leaves out further states, from +58 up.", "The best other state, which lay at +44 meV per Fe in the rougher runs, has relaxed into a structure that differs from the ground state's by a strain of up to 1.0% and shifts of up to 0.22 Å. A start with parallel spins that is relaxed from there reaches no clearly lower form."]}}